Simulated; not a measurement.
{"formula": "Ti3IrC", "space_group": "Imma", "property": "orbital make-up of the electronic states", "method": {"name": "r²SCAN, with Löwdin's projections of the states", "program": "our DFT code", "known_error": "In our tests on 61 crystals, our DFT code and VASP agreed within 0.05 eV on a centre and 1 point on a share nine times in ten, but another choice of orbitals often changes a share by 10 to 60% of itself, and typically moves a centre by 0.1 eV, or by 0.3 for an early metal's d and 0.7 for a metal's p."}, "notes": ["Our DFT code projects the states on free atoms' orbitals, made orthogonal by Löwdin's method, and our own script averages over energy, so counts and shares are approximate.", "A shell's centre is the mean energy of the middle 80% of its filled states, over all its element's atoms, and its marks are the means around their 10% and 90% points. Its count includes its share of the bonds, so a formally empty shell has one too.", "Energies are from the Fermi level, and states are counted down to −12 eV, or −17 for Ti 3d and C 2p. A shell may have gaps between its marks, so its centre is a mean and needn't be a level. Weight in a distant band can pull a mark far out, and the centre too.", "Densities of states are of both spins, and are converged to about 5%, except beside narrow peaks and in dips. Those at the Fermi level are averaged over about 0.1 eV, so beside a steep edge they take in its tail.", "The rest of the states lies in shells that aren't named, such as most elements' outer s, or in no orbital, as between the atoms. Most metals' empty p shells aren't projected on, so their neighbours' counts and shares take in part of that weight.", "These states are calculated without spin–orbit coupling, which would split Ir 5d."], "structure": {"cell": {"a": 5.834, "b": 8.193, "c": 5.888}, "sites": [["Ti", "4e", 0, 0.25, 0.0868], ["Ti", "8g", 0.25, 0.5486, 0.25], ["Ir", "4e", 0, 0.25, 0.5091], ["C", "4a", 0, 0, 0]], "relaxed_in": "r²SCAN", "starting_structure": "a calculated one from the Open Quantum Materials Database"}, "values": {"filled_shells": {"Ti 3d": {"electrons_per_atom": 2.8, "centre_eV": -2.16, "lower_mark_eV": -5.0, "upper_mark_eV": -0.3}, "Ir 5d": {"electrons_per_atom": 7.9, "centre_eV": -2.87, "lower_mark_eV": -3.8, "upper_mark_eV": -1.7}, "C 2p": {"electrons_per_atom": 3.5, "centre_eV": -3.35, "lower_mark_eV": -5.1, "upper_mark_eV": -1.7}}, "states_at_the_fermi_level_per_eV_per_atom": 0.63, "mean_states_per_eV_per_atom_in_ranges_from_the_fermi_level": {"−1.5 to 0 eV": 0.66, "−0.3 to 0 eV": 0.97, "0 to 0.3 eV": 0.46, "0 to 1.5 eV": 0.7}, "shares_at_the_fermi_level_percent": {"Ti 3d": 71, "Ir 5d": 9, "C 2p": 2, "the rest": 18}, "states_at_the_fermi_level_per_eV_per_atom_of_its_element": {"Ti 3d": 0.75, "Ir 5d": 0.29, "C 2p": 0.059}}, "ground_state": {"method": "r²SCAN", "program": "our DFT code", "energy_above_hull_meV_per_atom": 45, "magnetic_order": "none"}, "notes_on_the_results": {"notes": ["Within 1.5 eV of the Fermi level the density of states, per eV and atom and averaged over about 0.1 eV, is highest (1.19) at +1.45 eV. Within 1.5 eV of the Fermi level it is lowest (0.25) at the lower end of that range."]}, "run_times": {"this_property": ["Our DFT code, r²SCAN single point with density of states (10 atoms, 9×9×9 k-mesh, 16×16×16 k-mesh for the density of states): 38 s on 16 vCPUs (AMD EPYC)."]}}